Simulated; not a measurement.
{"formula": "Sr4Sn2Se9", "space_group": "Pbam", "property": "relaxed structure and formation energy", "method": {"name": "r²SCAN+rVV10", "program": "dft", "known_error": "On compounds with a large volume per atom in our tests, it missed measured formation enthalpies by 0.06 eV per atom and volumes by 1.7% on average. Its competing phases and elements may have used any of our builds. Put on one zero, their energies agreed within 0.13 meV per atom in nine of ten, but about one magnetic run in fifty ended in another state."}, "notes": ["A learned potential took the relaxation's first steps, and DFT finished it. No distortion of lower symmetry was looked for, except any that an order of spins or orbitals brings, so the crystal may be unstable against one.", "The values with spin–orbit coupling rest on a further run, with no atom moved. All the others leave it out.", "The hull is built from a list of measured and predicted phases of these elements, in the same method. Most of those were relaxed by a learned potential and then loosely by DFT, which in a few left the potential's cell as it was.", "A label such as Sr1 counts that element's sites, in the structure's order.", "The formation energy is relative to fcc Sr (ferromagnetic in r²SCAN+rVV10, unlike the real metal; the moments lower that metal by about 8 meV per Sr atom), grey Sn and trigonal Se.", "Our list of phases has no other structure of this formula, so none was compared."], "caution": "Some of these results are doubtful; see the notes after them.", "structure": {"cell": {"a": 12.022, "b": 16.105, "c": 8.594}, "sites": [["Sr", "8i", 0.1133, 0.3273, 0.2477], ["Sr", "8i", 0.2451, 0.5729, 0.2514], ["Sn", "4g", 0.0873, 0.8234, 0], ["Sn", "4h", 0.049, 0.8941, 0.5], ["Se", "4e", 0, 0, 0.273], ["Se", "4g", 0.0399, 0.5692, 0], ["Se", "4g", 0.125, 0.1799, 0], ["Se", "4g", 0.2403, 0.9313, 0], ["Se", "4h", 0.0364, 0.5705, 0.5], ["Se", "4h", 0.1344, 0.1863, 0.5], ["Se", "4h", 0.2447, 0.4269, 0.5], ["Se", "8i", 0.1285, 0.7522, 0.2583]], "relaxed_in": "r²SCAN+rVV10", "before_relaxation": {"source": "a measured one from the Crystallography Open Database", "space_group": "Pbam", "cell": {"a": 11.973, "b": 16.12, "c": 8.594}, "sites": [["Sr", "8i", 0.1132, 0.3263, 0.2472], ["Sr", "8i", 0.2462, 0.572, 0.2508], ["Sn", "4g", 0.0899, 0.8217, 0], ["Sn", "4h", 0.049, 0.8961, 0.5], ["Se", "4e", 0, 0, 0.2731], ["Se", "4g", 0.0414, 0.5698, 0], ["Se", "4g", 0.122, 0.1788, 0], ["Se", "4g", 0.2404, 0.9303, 0], ["Se", "4h", 0.0379, 0.571, 0.5], ["Se", "4h", 0.1313, 0.1855, 0.5], ["Se", "4h", 0.2457, 0.4252, 0.5], ["Se", "8i", 0.1308, 0.7509, 0.256]]}}, "values": {"formation_energy_eV_per_atom": -1.465, "energy_above_hull_meV_per_atom": 4, "cohesive_energy_eV_per_atom": 4.07, "band_gap_eV": 1.08, "gap_is_direct": true, "least_direct_gap_eV": 1.08, "density_g_per_cm3": 5.18, "volume_Å3_per_atom": 27.73, "magnetic_order": "none", "formation_energy_with_spin_orbit_eV_per_atom": -1.463, "band_gap_with_spin_orbit_eV": 1.05, "least_direct_gap_with_spin_orbit_eV": 1.05, "dimensions_of_bonding": 3, "is_polar": false, "nearest_neighbours_Å": {"Se–Se": 2.43, "Sn–Se": 2.53, "Sr–Se": 3.13}, "neighbours": {"Sr1 and Sr2": "8 Se at 3.13 to 3.33 Å", "Sn1": "4 Se (1 at 2.53 and 3 at 2.55 Å) [SnSe₄, with angles of 100, 101, 121 and 138°]", "Sn2": "6 Se (4 at 2.54 to 2.66 and 2 at 3.23 Å)", "Se1": "2 Sn at 2.66 Å (86° apart) and 2 Sr at 3.29 Å", "Se2 and Se5": "1 Se at 2.43 Å and 4 Sr at 3.26 to 3.30 Å", "Se3, Se4, Se6 and Se7": "1 Sn at 2.53 to 2.56 Å and 4 Sr at 3.13 to 3.23 Å", "Se8": "2 Sn at 2.55 and 3.23 Å and 3 Sr (1 at 3.18, 1 at 3.21 and 1 at 3.33 Å)"}, "shortest_distances_of_other_pairs_Å": {"Sn–Sn": 3.61}, "lowest_mixture_of_other_formulas": [{"formula": "Sr2SnSe5", "space_group": "P2_12_12", "share_of_atoms": 0.533, "formation_energy_eV_per_atom": -1.394, "structure_is_from": "the Materials Project"}, {"formula": "SrSe", "space_group": "Fm-3m", "share_of_atoms": 0.267, "formation_energy_eV_per_atom": -2.388, "structure_is_from": "the Materials Project"}, {"formula": "SnSe2", "space_group": "P-3m1", "share_of_atoms": 0.2, "formation_energy_eV_per_atom": -0.443, "structure_is_from": "the Materials Project"}], "energy_above_that_mixture_meV_per_atom": 4}, "measured": ["Measured at 200 K: a = 11.973 Å, b = 16.120 Å and c = 8.594 Å (Pocha and Johrendt, Inorganic Chemistry, 2004; COD 4311783). The relaxed volume is 0.3% larger. In the measured cell, the relaxed fractional coordinates put every atom within 0.05 Å of its measured place.", "Measured: density 5.2 g/cm³ (orthorhombic, 200 K, X-ray density).", "Measured: density 5.2 g/cm³ (orthorhombic, 200 K, calculated from X-ray cell).", "Measured: volume 27.64 Å³/atom (293 K, diffraction)."], "notes_on_the_results": {"notes": ["Through its 8 Se, Sr1 shares faces with 4 Sr, edges with 1 Sr and 4 Sn, and corners with 8 Sr. Through its 8 Se, Sr2 shares faces with 4 Sr, edges with 1 Sr and 2 Sn, and corners with 7 Sr and 4 Sn. Through its 4 Se, Sn1 shares edges with 4 Sr, and corners with 6 Sr and 2 Sn (Sn–Se–Sn 101°). Through its 6 Se, Sn2 shares edges with 8 Sr and 1 Sn, and corners with 2 Sr and 2 Sn (Sn–Se–Sn 101°).", "The relaxed crystal is itself among the listed phases, one from the Materials Project, and the Materials Project or the COD lists a sample in its space group.", "No moments survive from a start with parallel spins.", "The band gap is direct, at a point near k = (0, 0.21, 0). Here k is in the reciprocal axes of the conventional cell.", "At its size, the gap in r²SCAN+rVV10 is typically 20 to 40% too narrow, by our tests, and can be under half the real one."]}, "run_times": {"relaxation_and_ground_state": ["The learned potential PET-MAD, first guess at the structure, which DFT may not use (60 atoms): 15 s on 4 vCPUs (AMD EPYC).", "r²SCAN+rVV10 single point (60 atoms, 8 k-points, spin-polarised): 45 s on 16 vCPUs (AMD EPYC).", "r²SCAN+rVV10 single point (60 atoms, 45 k-points): 4 s on one H100 GPU.", "r²SCAN+rVV10 single point (60 atoms, 4 k-points): 48 s on 4 vCPUs (Intel Xeon 6975P-C).", "r²SCAN+rVV10 relaxation (60 atoms, 8 k-points, 7 steps): 3.2 min on 4 vCPUs (AMD EPYC 9R14).", "r²SCAN+rVV10 single point with band energies, 2 runs (60 atoms, 8 k-points): 58 s (bands at 10 k-points) and 1.9 min (bands at 34 k-points) on 16 vCPUs (AMD EPYC).", "r²SCAN+rVV10 single point with band energies (60 atoms, 8 k-points, bands at 7 k-points): 1.9 min on 4 vCPUs (Intel Xeon 6975P-C).", "r²SCAN+rVV10+SOC single point with band energies (60 atoms, 4 k-points, bands at 15 k-points): 4.6 min on 16 vCPUs (AMD EPYC).", "Together these used 2.6 vCPU-hours and 4 s of an H100."]}}